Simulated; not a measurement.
{"material": "amorphous Al₀.₅Si₀.₅O₁.₀₇N₀.₄₆ on Ga₂AsP", "family": "amorphous insulators on silicon, germanium and other cubic channels", "design": {"channel": "Ga2AsP", "host": "Si", "guest": "Al", "share": 0.5, "nitrogen": 0.3}, "what": "one periodic stack of amorphous Al₀.₅Si₀.₅O₁.₀₇N₀.₄₆ and Ga₂AsP(001), with two interfaces", "formula": "Al30Ga48As20N30O72P20Si30", "method": "A stack is periodic, with two abrupt interfaces on Ga₂AsP(001), and has no native oxide, interlayer, hydrogen or fixed charge. Both of the channel's faces end in Ga. The insulator has just enough extra anions to take the electrons of the faces' cut bonds. The channel is an unstrained, ordered cell of eight atoms, and not a random alloy. The insulator was melted and quenched between the faces by the learned potential PET-MAD, with every mass set to 25 u, under restraints that keep the channel whole, its back bonds free of anions, the anions apart and the film unpolarised. Then r²SCAN relaxed it for up to about eight steps at one k-point, with the channel's inner planes held, and lined up the two sides by the potentials at their atoms. The insulator's edges are medians over 6 cells of the glass alone, which PET-MAD quenched and r²SCAN relaxed. They are from PBE0 with 1/ε∞ of exact exchange, in one snapshot of PET-MAD's zero-point and 300 K vibrations. The channel's edges are HSE06's at r²SCAN's lattice, with the valence edge raised as spin–orbit coupling raises r²SCAN's. The code is our DFT code, but for the channel's lattice and spin–orbit shift and the glass's ε∞, which are VASP's.", "check_against_measurements": {"summary": "This method failed its check, against internal photoemission from one group on 12 channels and photoemission from seven groups on silicon. Between channels, a change in the insulator's conduction edge over the channel's valence edge was 0.68 eV off (root mean square), where 0.5 was allowed and predicting no change gives 0.70. A change of insulator was 0.69 eV off for electrons, against 0.64, and 0.87 for holes, against 0.92. Without silica, both were about twice as far off as predicting no change. Against internal photoemission, the conduction edges of insulators other than silica lay 0.5 eV too low on silicon, on average, and 0.5 eV too high on germanium. Barriers for holes were 0.7 eV too high on average, and Al₂O₃'s and HfO₂'s on silicon 0.9 to 2.3 eV too high. Nine of the alloy channels weren't compared, SiGe among them. The channel's gap, which the barrier for electrons subtracts, is unchecked, as are the density, the permittivity and the bonds.", "properties": {}}, "caveats": ["The potential feels no long-range field, and it sets where the ions near the interface end up, and so the interface's dipole. Melting eight pairs again in r²SCAN moved their mean barriers by up to 0.7 eV, and the standard errors leave that out.", "A stack has a gap if r²SCAN gives it over 0.3 eV at its one k-point. The others are averaged in, and the mean is unsound if they are the majority.", "By our own rule, a cell is partly crystallised if its cations' strongest Bragg peak is over half a perfect crystal's. Glassy ones have 0.15 to 0.4 of it, and some lie between.", "The hybrid's gaps of these glasses can miss those of real films by about 2 eV either way. Silica's is 9.9 eV against a measured 8.9 (Afanas'ev and Stesmans, 2000)."], "this_stack": {"electron_barrier_ev": 2.731, "hole_barrier_ev": 1.87, "r2scan_gap_at_one_k_point_ev": 1.351}, "mean_of_all_stacks": {"electron_barrier_ev": 2.477, "hole_barrier_ev": 2.123, "percent_with_a_gap": 90.0}, "partly_crystallised": false, "strongest_bragg_peak_of_the_cations": 0.157, "mean_atom_of_the_channel_faces": {"bonds_to_insulator_anions": 1.938, "bonds_to_insulator_cations": 0.312, "bonds_along_the_face": 0.0, "share_with_under_four_bonds": 0.125}, "largest_force_left_ev_angstrom": 0.082, "quench_ps": 13.8, "structure_from_learned_potential": {"lattice_angstrom": [[11.115, 0.0, 0.0], [0.0, 11.115, 0.0], [0.0, 0.0, 32.181]], "sites_fractional": [["Ga", 0.004, 0.9283, 0.455], ["Ga", 0.2555, 0.2816, 0.4277], ["Ga", 0.9836, 0.4905, 0.4261], ["Ga", 0.3006, 0.7735, 0.4346], ["Ga", 0.4865, 0.0063, 0.4371], ["Ga", 0.8007, 0.2565, 0.4311], ["Ga", 0.5224, 0.4746, 0.4386], ["Ga", 0.7661, 0.7978, 0.4223], ["P", 0.1219, 0.3843, 0.384], ["As", 0.3687, 0.1298, 0.3899], ["P", 0.134, 0.8663, 0.3968], ["As", 0.3971, 0.618, 0.3941], ["P", 0.64, 0.3641, 0.3901], ["As", 0.8997, 0.1033, 0.3924], ["P", 0.6134, 0.8937, 0.3883], ["As", 0.8667, 0.6327, 0.3882], ["Ga", 0.9998, 0.2441, 0.3458], ["Ga", 0.2414, 0.0006, 0.3476], ["Ga", 0.0111, 0.7526, 0.3471], ["Ga", 0.2535, 0.509, 0.3462], ["Ga", 0.5084, 0.2498, 0.3466], ["Ga", 0.7519, 0.0126, 0.3466], ["Ga", 0.5053, 0.751, 0.3464], ["Ga", 0.7411, 0.4975, 0.3452], ["P", 0.125, 0.125, 0.3022], ["As", 0.375, 0.375, 0.3022], ["P", 0.125, 0.625, 0.3022], ["As", 0.375, 0.875, 0.3022], ["P", 0.625, 0.125, 0.3022], ["As", 0.875, 0.375, 0.3022], ["P", 0.625, 0.625, 0.3022], ["As", 0.875, 0.875, 0.3022], ["Ga", 0.0044, 0.0, 0.259], ["Ga", 0.2456, 0.25, 0.259], ["Ga", 0.0044, 0.5, 0.259], ["Ga", 0.2456, 0.75, 0.259], ["Ga", 0.5044, 0.0, 0.259], ["Ga", 0.7456, 0.25, 0.259], ["Ga", 0.5044, 0.5, 0.259], ["Ga", 0.7456, 0.75, 0.259], ["P", 0.125, 0.375, 0.2159], ["As", 0.375, 0.125, 0.2159], ["P", 0.125, 0.875, 0.2159], ["As", 0.375, 0.625, 0.2159], ["P", 0.625, 0.375, 0.2159], ["As", 0.875, 0.125, 0.2159], ["P", 0.625, 0.875, 0.2159], ["As", 0.875, 0.625, 0.2159], ["Ga", 0.0044, 0.25, 0.1727], ["Ga", 0.2456, 0.0, 0.1727], ["Ga", 0.0044, 0.75, 0.1727], ["Ga", 0.2456, 0.5, 0.1727], ["Ga", 0.5044, 0.25, 0.1727], ["Ga", 0.7456, 0.0, 0.1727], ["Ga", 0.5044, 0.75, 0.1727], ["Ga", 0.7456, 0.5, 0.1727], ["P", 0.125, 0.125, 0.1295], ["As", 0.375, 0.375, 0.1295], ["P", 0.125, 0.625, 0.1295], ["As", 0.375, 0.875, 0.1295], ["P", 0.625, 0.125, 0.1295], ["As", 0.875, 0.375, 0.1295], ["P", 0.625, 0.625, 0.1295], ["As", 0.875, 0.875, 0.1295], ["Ga", 0.0071, 0.9916, 0.0878], ["Ga", 0.2422, 0.2606, 0.09], ["Ga", 0.0004, 0.5045, 0.0896], ["Ga", 0.2492, 0.7467, 0.0861], ["Ga", 0.5104, 0.9991, 0.0861], ["Ga", 0.7416, 0.2464, 0.0857], ["Ga", 0.5063, 0.5005, 0.0849], ["Ga", 0.7477, 0.7458, 0.0838], ["P", 0.1275, 0.3922, 0.0496], ["As", 0.3758, 0.1362, 0.0522], ["P", 0.1221, 0.8638, 0.0437], ["As", 0.3797, 0.6273, 0.0387], ["P", 0.6183, 0.3671, 0.0401], ["As", 0.878, 0.1137, 0.0445], ["P", 0.6356, 0.8756, 0.0379], ["As", 0.8789, 0.6109, 0.0389], ["Ga", 0.0237, 0.2428, 0.0134], ["Ga", 0.2286, 0.0236, 0.0133], ["Ga", 0.0267, 0.7198, 0.9958], ["Ga", 0.2188, 0.5302, 0.9977], ["Ga", 0.487, 0.2331, 0.9977], ["Ga", 0.7981, 0.963, 0.9972], ["Ga", 0.4894, 0.7779, 0.997], ["Ga", 0.7901, 0.4332, 0.005], ["O", 0.5275, 0.1067, 0.4788], ["N", 0.1183, 0.2027, 0.7095], ["N", 0.8396, 0.9356, 0.5542], ["O", 0.3789, 0.9585, 0.9942], ["O", 0.1146, 0.7941, 0.7345], ["O", 0.1114, 0.156, 0.5531], ["Si", 0.2685, 0.4736, 0.8329], ["Al", 0.7814, 0.086, 0.5708], ["Si", 0.965, 0.8511, 0.5498], ["O", 0.4689, 0.2293, 0.7669], ["N", 0.6806, 0.5514, 0.6588], ["Al", 0.4014, 0.292, 0.6501], ["O", 0.4502, 0.9747, 0.8043], ["O", 0.917, 0.7163, 0.5653], ["N", 0.6244, 0.5056, 0.4833], ["N", 0.1474, 0.1552, 0.9869], ["N", 0.2232, 0.5768, 0.7294], ["Si", 0.8222, 0.4862, 0.6571], ["Al", 0.4639, 0.4278, 0.567], ["O", 0.665, 0.731, 0.521], ["N", 0.0044, 0.8296, 0.8995], ["Al", 0.1058, 0.5584, 0.7686], ["O", 0.1795, 0.3948, 0.9602], ["O", 0.3458, 0.3291, 0.7088], ["O", 0.1756, 0.9539, 0.6601], ["Si", 0.0036, 0.9341, 0.8594], ["N", 0.2459, 0.4526, 0.8853], ["Al", 0.3068, 0.704, 0.8255], ["O", 0.8145, 0.9811, 0.9367], ["O", 0.5077, 0.5067, 0.7573], ["Si", 0.3598, 0.2613, 0.8001], ["N", 0.967, 0.6358, 0.7713], ["N", 0.804, 0.5148, 0.5342], ["O", 0.3896, 0.5614, 0.8352], ["Si", 0.1291, 0.2603, 0.6594], ["N", 0.7535, 0.0835, 0.6298], ["Si", 0.8281, 0.0921, 0.8989], ["N", 0.4419, 0.7811, 0.9434], ["O", 0.1824, 0.5967, 0.8171], ["Al", 0.6049, 0.5691, 0.714], ["Al", 0.367, 0.4863, 0.7304], ["Si", 0.1527, 0.1207, 0.5063], ["Si", 0.2022, 0.712, 0.704], ["N", 0.5747, 0.8193, 0.8543], ["O", 0.112, 0.698, 0.6617], ["O", 0.3954, 0.9801, 0.9068], ["O", 0.759, 0.7541, 0.914], ["Al", 0.3253, 0.8837, 0.5134], ["O", 0.106, 0.6047, 0.5498], ["Al", 0.1618, 0.7716, 0.9145], ["Si", 0.3338, 0.0179, 0.7773], ["Al", 0.0757, 0.1885, 0.875], ["N", 0.3128, 0.4504, 0.544], ["O", 0.0457, 0.2751, 0.8318], ["Al", 0.8719, 0.7107, 0.6179], ["Al", 0.1158, 0.6742, 0.5014], ["O", 0.8098, 0.3441, 0.6632], ["O", 0.184, 0.5021, 0.6151], ["O", 0.0398, 0.0119, 0.754], ["O", 0.8443, 0.8978, 0.4543], ["Si", 0.4715, 0.8578, 0.6009], ["N", 0.1367, 0.6271, 0.9523], ["N", 0.0486, 0.3908, 0.552], ["O", 0.6451, 0.1381, 0.5506], ["O", 0.9171, 0.8458, 0.6459], ["O", 0.8779, 0.2099, 0.5616], ["O", 0.4721, 0.3837, 0.6167], ["Al", 0.3731, 0.3242, 0.8976], ["O", 0.5288, 0.3402, 0.9091], ["Si", 0.3518, 0.9098, 0.9478], ["O", 0.3736, 0.8538, 0.564], ["N", 0.1927, 0.2654, 0.4847], ["O", 0.6424, 0.8732, 0.7724], ["Si", 0.6709, 0.587, 0.5249], ["Al", 0.8584, 0.6459, 0.7305], ["O", 0.7539, 0.3631, 0.9302], ["Si", 0.5344, 0.8568, 0.8055], ["N", 0.36, 0.0472, 0.7259], ["N", 0.492, 0.7189, 0.6268], ["Si", 0.6688, 0.8362, 0.7237], ["O", 0.2409, 0.9061, 0.7873], ["O", 0.0405, 0.0687, 0.4802], ["O", 0.9006, 0.8231, 0.9771], ["O", 0.8091, 0.7937, 0.7209], ["O", 0.285, 0.7717, 0.8739], ["N", 0.5085, 0.1853, 0.6759], ["O", 0.2583, 0.2401, 0.638], ["O", 0.9129, 0.3381, 0.9816], ["Si", 0.4512, 0.7073, 0.6785], ["N", 0.0231, 0.8513, 0.8141], ["Si", 0.126, 0.481, 0.9188], ["Al", 0.1709, 0.3477, 0.7314], ["Al", 0.9431, 0.5424, 0.5619], ["O", 0.0236, 0.8102, 0.5031], ["O", 0.6989, 0.1571, 0.8935], ["Al", 0.0836, 0.8567, 0.635], ["O", 0.1005, 0.0376, 0.8628], ["O", 0.4505, 0.9588, 0.6406], ["O", 0.7203, 0.7231, 0.6034], ["O", 0.4074, 0.8808, 0.4636], ["O", 0.8681, 0.999, 0.8619], ["N", 0.5706, 0.7328, 0.7103], ["Al", 0.8612, 0.2043, 0.6486], ["Si", 0.9998, 0.1323, 0.7295], ["O", 0.076, 0.876, 0.5813], ["O", 0.0822, 0.5361, 0.4732], ["O", 0.2501, 0.7489, 0.4907], ["N", 0.8298, 0.681, 0.836], ["Si", 0.43, 0.1847, 0.7199], ["O", 0.2785, 0.1385, 0.7988], ["Si", 0.1801, 0.4809, 0.5664], ["N", 0.2814, 0.3895, 0.786], ["O", 0.9029, 0.0908, 0.6925], ["Al", 0.7682, 0.4121, 0.4925], ["O", 0.3826, 0.3807, 0.452], ["O", 0.5952, 0.9105, 0.5828], ["Si", 0.9416, 0.7271, 0.8096], ["O", 0.4416, 0.738, 0.7944], ["O", 0.6399, 0.5728, 0.835], ["Si", 0.6138, 0.6257, 0.6174], ["O", 0.4878, 0.3012, 0.5263], ["O", 0.9257, 0.213, 0.7634], ["Si", 0.1029, 0.894, 0.7703], ["Al", 0.4522, 0.8392, 0.8897], ["Al", 0.7804, 0.5431, 0.8058], ["O", 0.5823, 0.5523, 0.5703], ["N", 0.9073, 0.371, 0.4611], ["Si", 0.2196, 0.2468, 0.9546], ["Al", 0.6973, 0.7135, 0.8648], ["Al", 0.5931, 0.0583, 0.6531], ["N", 0.0136, 0.2339, 0.627], ["N", 0.9217, 0.5485, 0.6201], ["O", 0.6752, 0.9532, 0.6908], ["O", 0.3657, 0.2678, 0.957], ["N", 0.935, 0.196, 0.9097], ["O", 0.4428, 0.5595, 0.6876], ["Si", 0.5913, 0.1974, 0.5102], ["O", 0.21, 0.2231, 0.9051], ["N", 0.3288, 0.7861, 0.6918], ["Al", 0.3209, 0.9504, 0.679], ["O", 0.7042, 0.2641, 0.4844], ["O", 0.4001, 0.2896, 0.8462], ["O", 0.26, 0.025, 0.5088], ["Al", 0.7113, 0.8337, 0.5583], ["O", 0.1171, 0.4037, 0.6802], ["Al", 0.5145, 0.5853, 0.8037], ["Al", 0.071, 0.5366, 0.6513], ["Al", 0.8243, 0.9692, 0.6657], ["Si", 0.9622, 0.3232, 0.7947], ["Si", 0.8719, 0.8352, 0.9262], ["Si", 0.9024, 0.3385, 0.9272], ["Si", 0.642, 0.2642, 0.923], ["Al", 0.0556, 0.3772, 0.4932], ["O", 0.7301, 0.5708, 0.7521], ["O", 0.8506, 0.4043, 0.8093], ["O", 0.2083, 0.8832, 0.9488], ["N", 0.9874, 0.4456, 0.9084], ["O", 0.0536, 0.4071, 0.765], ["O", 0.6164, 0.1919, 0.9668], ["Al", 0.3402, 0.3432, 0.5031], ["O", 0.9112, 0.545, 0.6941], ["Si", 0.0133, 0.2462, 0.5743]]}, "structure_after_r2scan": {"lattice_angstrom": [[11.115, 0.0, 0.0], [0.0, 11.115, 0.0], [0.0, 0.0, 32.181]], "sites_fractional": [["Ga", 0.0022, 0.9249, 0.4533], ["Ga", 0.252, 0.2789, 0.4252], ["Ga", 0.982, 0.4876, 0.424], ["Ga", 0.2983, 0.7698, 0.4326], ["Ga", 0.4839, 0.0022, 0.4352], ["Ga", 0.799, 0.252, 0.4295], ["Ga", 0.5194, 0.4695, 0.4366], ["Ga", 0.7584, 0.7886, 0.4241], ["P", 0.1203, 0.3828, 0.3819], ["As", 0.3659, 0.1267, 0.3886], ["P", 0.1332, 0.8633, 0.3955], ["As", 0.3956, 0.6151, 0.3928], ["P", 0.6386, 0.3601, 0.3885], ["As", 0.8992, 0.1015, 0.3909], ["P", 0.6125, 0.8895, 0.3877], ["As", 0.8641, 0.6307, 0.3878], ["Ga", 0.9984, 0.2426, 0.3451], ["Ga", 0.2388, 0.9978, 0.3473], ["Ga", 0.0094, 0.7511, 0.3471], ["Ga", 0.2527, 0.5085, 0.3456], ["Ga", 0.506, 0.2471, 0.3462], ["Ga", 0.7501, 0.0098, 0.3466], ["Ga", 0.5044, 0.7492, 0.3461], ["Ga", 0.7395, 0.4959, 0.3449], ["P", 0.125, 0.125, 0.3022], ["As", 0.375, 0.375, 0.3022], ["P", 0.125, 0.625, 0.3022], ["As", 0.375, 0.875, 0.3022], ["P", 0.625, 0.125, 0.3022], ["As", 0.875, 0.375, 0.3022], ["P", 0.625, 0.625, 0.3022], ["As", 0.875, 0.875, 0.3022], ["Ga", 0.0044, 0.0, 0.259], ["Ga", 0.2456, 0.25, 0.259], ["Ga", 0.0044, 0.5, 0.259], ["Ga", 0.2456, 0.75, 0.259], ["Ga", 0.5044, 0.0, 0.259], ["Ga", 0.7456, 0.25, 0.259], ["Ga", 0.5044, 0.5, 0.259], ["Ga", 0.7456, 0.75, 0.259], ["P", 0.125, 0.375, 0.2159], ["As", 0.375, 0.125, 0.2159], ["P", 0.125, 0.875, 0.2159], ["As", 0.375, 0.625, 0.2159], ["P", 0.625, 0.375, 0.2159], ["As", 0.875, 0.125, 0.2159], ["P", 0.625, 0.875, 0.2159], ["As", 0.875, 0.625, 0.2159], ["Ga", 0.0044, 0.25, 0.1727], ["Ga", 0.2456, 0.0, 0.1727], ["Ga", 0.0044, 0.75, 0.1727], ["Ga", 0.2456, 0.5, 0.1727], ["Ga", 0.5044, 0.25, 0.1727], ["Ga", 0.7456, 0.0, 0.1727], ["Ga", 0.5044, 0.75, 0.1727], ["Ga", 0.7456, 0.5, 0.1727], ["P", 0.125, 0.125, 0.1295], ["As", 0.375, 0.375, 0.1295], ["P", 0.125, 0.625, 0.1295], ["As", 0.375, 0.875, 0.1295], ["P", 0.625, 0.125, 0.1295], ["As", 0.875, 0.375, 0.1295], ["P", 0.625, 0.625, 0.1295], ["As", 0.875, 0.875, 0.1295], ["Ga", 0.0056, 0.9927, 0.0871], ["Ga", 0.242, 0.2601, 0.0891], ["Ga", 0.0007, 0.504, 0.089], ["Ga", 0.2479, 0.7468, 0.0853], ["Ga", 0.51, 0.9998, 0.0853], ["Ga", 0.7417, 0.2448, 0.0852], ["Ga", 0.5041, 0.5014, 0.0844], ["Ga", 0.7471, 0.7454, 0.0835], ["P", 0.123, 0.3881, 0.0479], ["As", 0.3745, 0.1359, 0.0501], ["P", 0.1193, 0.8637, 0.0427], ["As", 0.3742, 0.6248, 0.0368], ["P", 0.6153, 0.3655, 0.0394], ["As", 0.8746, 0.111, 0.0423], ["P", 0.6332, 0.8737, 0.0368], ["As", 0.8782, 0.6102, 0.0382], ["Ga", 0.0172, 0.2414, 0.0098], ["Ga", 0.2259, 0.0217, 0.0117], ["Ga", 0.0246, 0.7187, 0.9936], ["Ga", 0.2108, 0.5255, 0.9954], ["Ga", 0.4822, 0.236, 0.9953], ["Ga", 0.7957, 0.957, 0.995], ["Ga", 0.4841, 0.7774, 0.9956], ["Ga", 0.7882, 0.4332, 0.0052], ["O", 0.524, 0.1086, 0.4748], ["N", 0.1082, 0.2005, 0.7073], ["N", 0.8338, 0.9328, 0.5494], ["O", 0.3749, 0.9498, 0.9931], ["O", 0.1053, 0.8003, 0.7293], ["O", 0.1098, 0.1529, 0.5503], ["Si", 0.2655, 0.4574, 0.8298], ["Al", 0.7773, 0.0822, 0.5678], ["Si", 0.9591, 0.8482, 0.5471], ["O", 0.4627, 0.2317, 0.7632], ["N", 0.6746, 0.5489, 0.6553], ["Al", 0.3947, 0.2901, 0.6465], ["O", 0.4433, 0.9737, 0.8001], ["O", 0.9131, 0.7141, 0.5631], ["N", 0.6246, 0.5044, 0.4793], ["N", 0.1441, 0.1529, 0.9845], ["N", 0.2115, 0.5787, 0.7243], ["Si", 0.8164, 0.4835, 0.6544], ["Al", 0.4588, 0.4278, 0.5637], ["O", 0.6658, 0.7289, 0.5158], ["N", 0.0008, 0.8263, 0.8968], ["Al", 0.1003, 0.5587, 0.7658], ["O", 0.1634, 0.3915, 0.9577], ["O", 0.3467, 0.3261, 0.7029], ["O", 0.1702, 0.9574, 0.6554], ["Si", 0.0006, 0.9313, 0.8569], ["N", 0.231, 0.4534, 0.883], ["Al", 0.2993, 0.6916, 0.825], ["O", 0.8133, 0.9779, 0.9345], ["O", 0.4965, 0.5056, 0.7534], ["Si", 0.3466, 0.265, 0.7923], ["N", 0.9628, 0.6394, 0.7674], ["N", 0.8021, 0.5132, 0.5308], ["O", 0.3826, 0.5519, 0.8314], ["Si", 0.122, 0.255, 0.6568], ["N", 0.7486, 0.0791, 0.6265], ["Si", 0.8245, 0.0872, 0.8963], ["N", 0.4385, 0.7757, 0.9414], ["O", 0.1767, 0.5888, 0.8142], ["Al", 0.5954, 0.5664, 0.7106], ["Al", 0.3548, 0.484, 0.7259], ["Si", 0.1508, 0.1182, 0.5036], ["Si", 0.1929, 0.7147, 0.7002], ["N", 0.5665, 0.8182, 0.8515], ["O", 0.1041, 0.7, 0.6572], ["O", 0.3872, 0.9749, 0.9055], ["O", 0.7539, 0.7531, 0.9108], ["Al", 0.3206, 0.8805, 0.5107], ["O", 0.1002, 0.6002, 0.547], ["Al", 0.1564, 0.7671, 0.9124], ["Si", 0.3279, 0.0183, 0.7731], ["Al", 0.07, 0.1878, 0.8722], ["N", 0.3079, 0.45, 0.5404], ["O", 0.0416, 0.2768, 0.829], ["Al", 0.8666, 0.7082, 0.6157], ["Al", 0.1111, 0.6707, 0.4991], ["O", 0.8045, 0.3413, 0.6598], ["O", 0.1792, 0.5012, 0.6125], ["O", 0.0242, 0.0106, 0.7525], ["O", 0.843, 0.9001, 0.4484], ["Si", 0.4663, 0.8551, 0.5975], ["N", 0.1287, 0.6241, 0.9502], ["N", 0.0448, 0.3863, 0.5498], ["O", 0.6411, 0.1345, 0.5472], ["O", 0.9108, 0.8461, 0.6422], ["O", 0.8758, 0.2038, 0.5569], ["O", 0.4654, 0.3816, 0.6128], ["Al", 0.3556, 0.3219, 0.8946], ["O", 0.5139, 0.3139, 0.8983], ["Si", 0.3468, 0.9025, 0.9465], ["O", 0.3669, 0.8508, 0.5611], ["N", 0.1893, 0.2623, 0.4818], ["O", 0.6323, 0.8669, 0.7694], ["Si", 0.6691, 0.5849, 0.5216], ["Al", 0.8503, 0.6433, 0.7278], ["O", 0.7398, 0.3541, 0.9235], ["Si", 0.5242, 0.8539, 0.8029], ["N", 0.3541, 0.0495, 0.722], ["N", 0.4861, 0.7162, 0.623], ["Si", 0.6596, 0.8328, 0.7206], ["O", 0.2319, 0.911, 0.7824], ["O", 0.0391, 0.0668, 0.4769], ["O", 0.8959, 0.8181, 0.9745], ["O", 0.8, 0.7905, 0.717], ["O", 0.2787, 0.7657, 0.8722], ["N", 0.5048, 0.1831, 0.6714], ["O", 0.2506, 0.2373, 0.6346], ["O", 0.8993, 0.3342, 0.9782], ["Si", 0.4425, 0.7057, 0.6748], ["N", 0.0194, 0.8485, 0.8116], ["Si", 0.1123, 0.4807, 0.9164], ["Al", 0.1538, 0.3475, 0.7288], ["Al", 0.9389, 0.5395, 0.5597], ["O", 0.0174, 0.8057, 0.5], ["O", 0.6927, 0.1447, 0.8897], ["Al", 0.0779, 0.8578, 0.6316], ["O", 0.0954, 0.0372, 0.8601], ["O", 0.4461, 0.9566, 0.6367], ["O", 0.7154, 0.7187, 0.5995], ["O", 0.4049, 0.8761, 0.461], ["O", 0.8645, 0.9944, 0.8594], ["N", 0.5618, 0.7298, 0.7064], ["Al", 0.8542, 0.2004, 0.6461], ["Si", 0.9889, 0.1314, 0.7277], ["O", 0.0714, 0.8756, 0.5776], ["O", 0.0798, 0.5329, 0.4705], ["O", 0.2449, 0.7462, 0.4879], ["N", 0.8217, 0.6802, 0.8323], ["Si", 0.4259, 0.1864, 0.7153], ["O", 0.275, 0.1388, 0.7962], ["Si", 0.1758, 0.4777, 0.5641], ["N", 0.2675, 0.3895, 0.7759], ["O", 0.8935, 0.0899, 0.6903], ["Al", 0.7663, 0.4099, 0.4897], ["O", 0.3785, 0.3771, 0.449], ["O", 0.5889, 0.9052, 0.5778], ["Si", 0.9356, 0.7253, 0.8069], ["O", 0.43, 0.7348, 0.7925], ["O", 0.63, 0.5734, 0.8316], ["Si", 0.6079, 0.6234, 0.6142], ["O", 0.4849, 0.3012, 0.5228], ["O", 0.9159, 0.2137, 0.7616], ["Si", 0.0942, 0.8943, 0.767], ["Al", 0.4458, 0.8352, 0.8878], ["Al", 0.7694, 0.5416, 0.8034], ["O", 0.5775, 0.5514, 0.5662], ["N", 0.9052, 0.3674, 0.4581], ["Si", 0.2139, 0.2475, 0.9529], ["Al", 0.6898, 0.713, 0.8617], ["Al", 0.5879, 0.0558, 0.6498], ["N", 0.0067, 0.2269, 0.6241], ["N", 0.9162, 0.5454, 0.6175], ["O", 0.6667, 0.9503, 0.6878], ["O", 0.3582, 0.2788, 0.9559], ["N", 0.9287, 0.1949, 0.9062], ["O", 0.4334, 0.5582, 0.6834], ["Si", 0.5877, 0.1965, 0.5074], ["O", 0.2088, 0.2218, 0.9027], ["N", 0.3205, 0.7866, 0.6872], ["Al", 0.3147, 0.9514, 0.6751], ["O", 0.701, 0.2625, 0.4815], ["O", 0.3603, 0.3213, 0.839], ["O", 0.2581, 0.0223, 0.5043], ["Al", 0.7072, 0.8296, 0.5548], ["O", 0.1088, 0.3995, 0.6767], ["Al", 0.5056, 0.5837, 0.7998], ["Al", 0.0662, 0.5354, 0.649], ["Al", 0.8171, 0.9661, 0.6638], ["Si", 0.9528, 0.3241, 0.7928], ["Si", 0.868, 0.8317, 0.9234], ["Si", 0.889, 0.3367, 0.9234], ["Si", 0.6309, 0.2527, 0.9173], ["Al", 0.0523, 0.3732, 0.4913], ["O", 0.7216, 0.5688, 0.7493], ["O", 0.8403, 0.4032, 0.8076], ["O", 0.2032, 0.8758, 0.9476], ["N", 0.9726, 0.4475, 0.9063], ["O", 0.0393, 0.4094, 0.7621], ["O", 0.6041, 0.189, 0.9623], ["Al", 0.3357, 0.3405, 0.5005], ["O", 0.904, 0.5431, 0.6913], ["Si", 0.0093, 0.2409, 0.5716]]}, "definitions": "The barrier for holes is the channel's valence edge less the insulator's, and that for electrons is the insulator's conduction edge less the channel's. By our own rule, the glass's valence edge passes over one filled level for every 20 anions, which in oxides usually puts it 0.2 to 0.7 eV under the highest, and with nitrogen can put it further. Its conduction edge passes over up to as many empty levels that are spread over fewer than ten atoms.", "run_times": ["r²SCAN and HSE06 on the channel's crystal in our DFT code (8 atoms): 49 s on 16 vCPUs (AMD EPYC).", "melt, quench and vibrations of the glass with PET-MAD, 6 runs (126 atoms): 1,967 to 2,327 s each on 4 vCPUs (Intel Xeon).", "r²SCAN relaxation of the glass in our DFT code, 6 runs (126 atoms): 115 to 253 s each on 16 vCPUs (AMD EPYC, Intel Xeon).", "levels of the glass in our DFT code, once with HSE06 and twice with dielectric-dependent PBE0, 6 runs (126 atoms): 173 to 290 s each on 16 vCPUs (AMD EPYC, Intel Xeon).", "melt and quench of the insulator on the channel with PET-MAD, 10 runs (250 atoms): 759 to 1,618 s each on 16 vCPUs (AMD EPYC, Intel Xeon).", "r²SCAN relaxation of the stack in our DFT code, 10 runs (250 atoms): 157 to 371 s each on 16 vCPUs (AMD EPYC, Intel Xeon)."]}